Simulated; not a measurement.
{"formula": "Rb4Nb2Si8O23", "space_group": "P-1", "property": "large polarons", "method": {"name": "r²SCAN, by Fröhlich's model and Feynman's solution of it, from the band masses, the Born charges and the vibrations at Γ", "program": "dft", "known_error": "In our tests on six simple semiconductors and halides, the electrons' coupling lay within 20% of the value that follows from measurements in five (listed by Devreese, arXiv:cond-mat/0004497) and was half of it in CuCl (whose measured phonon we took from memory), and holes, edges of d or f bands and compounds of Pb, Bi or Po weren't tested."}, "notes": ["Masses are in electron masses, at the polar phonons' energy from each band edge, and α is the Fröhlich coupling. The model leaves out short-range forces, which can trap a carrier whatever its α.", "Here k is in the reciprocal vectors of the cell that is given.", "The remaining notes are on the crystal's structure and ground state.", "In a wide-gap oxide of Ti, V, Nb, Ta, Mo or W, the gap in r²SCAN is typically 0 to 15% below the measured edge of absorption, by our tests."], "caution": "Some of these results are doubtful; see the notes after them.", "values": {"electron_frohlich_coupling": null, "electron_polaron_binding_meV": null, "electron_polaron_mass_m_e": null, "hole_frohlich_coupling": null, "hole_polaron_binding_meV": null, "hole_polaron_mass_m_e": null, "mean_longitudinal_polar_phonon_meV": null}, "structure": {"cell": {"a": 6.919, "b": 7.794, "c": 11.037, "alpha": 76.36, "beta": 89.03, "gamma": 71.54}, "sites": [["Rb", "2i", 0.291, 0.2792, 0.4934], ["Rb", "2i", 0.3147, 0.2225, 0.1475], ["Nb", "2i", 0.2152, 0.7559, 0.6808], ["Si", "2i", 0.0534, 0.3635, 0.7854], ["Si", "2i", 0.1562, 0.7969, 0.9971], ["Si", "2i", 0.1667, 0.8323, 0.368], ["Si", "2i", 0.4995, 0.302, 0.8046], ["O", "1a", 0, 0, 0], ["O", "2i", 0.0243, 0.5712, 0.7124], ["O", "2i", 0.0221, 0.7498, 0.2996], ["O", "2i", 0.0568, 0.0493, 0.3626], ["O", "2i", 0.0711, 0.6412, 0.0869], ["O", "2i", 0.1751, 0.7657, 0.8605], ["O", "2i", 0.2275, 0.7066, 0.5082], ["O", "2i", 0.293, 0.2455, 0.829], ["O", "2i", 0.3734, 0.8975, 0.6484], ["O", "2i", 0.3792, 0.7735, 0.0578], ["O", "2i", 0.3711, 0.821, 0.2881], ["O", "2i", 0.4567, 0.5191, 0.7451]], "relaxed_in": "r²SCAN", "starting_structure": "a measured one from the Crystallography Open Database"}, "ground_state": {"method": "r²SCAN", "program": "dft", "energy_above_hull_meV_per_atom": 0, "magnetic_order": "none"}, "notes_on_the_results": {"notes": ["A polar vibration is so soft that the coupling depends on small errors in the forces. The lowest polar one lies at 21 cm⁻¹, and its kinetic energy is 66% O and 30% Rb. Adding (2.5 meV)² to the square of each vibration's energy changes the coupling by more than our limit of 8%.", "ε∞ is 2.68 and ε₀ is 8.53, and 1/ε∞ − 1/ε₀, as a mean over directions, is 0.256. The longitudinal polar modes that screen most lie between 10 and 145 meV. One mean stands for them only roughly. Of all this, only ε∞ counts as a value.", "Electrons, at the zone-boundary point k = (0.5, 0.5, 0): the conductivity mass is 8.6, and α uses ⟨√m⟩² = 12. Summed over the polar modes, α is 18.23, and with a mean phonon of 45 meV the length √(ħ/2mω) is 2.6 Å. The polaron is bound by 1710 meV, and its mass is 46000. With the band's anisotropy, the coupling is taken to add to the polaron's mass as α = 23.30 would in a round band. By direction and band, the masses run from about 3.5 to 50 or more, so one mass stands for them only roughly. The polaron's binding and mass are unsure, since so strongly coupled a carrier may well trap itself and hop, which a large polaron's model doesn't describe. None of these numbers for the electrons counts as a value, since they rest on that soft vibration.", "Holes, at Γ: the conductivity mass is 5.5, and α uses ⟨√m⟩² = 6.8. Summed over the polar modes, α is 13.17, and with a mean phonon of 46 meV the length √(ħ/2mω) is 3.5 Å. The polaron is bound by 984 meV, and its mass is 4200. With the band's anisotropy, the coupling is taken to add to the polaron's mass as α = 14.86 would in a round band. By direction and band, the masses run from about 3.3 to 16 or more, so one mass stands for them only roughly. The polaron's binding and mass are unsure, since so strongly coupled a carrier may well trap itself and hop, which a large polaron's model doesn't describe. None of these numbers for the holes counts as a value, since they rest on that soft vibration.", "The lowest vibration at Γ, at 21 cm⁻¹, is too near zero to tell whether the crystal would distort."]}, "run_times": {"this_property": ["r²SCAN DFPT Γ-point phonons, permittivity and Born charges with their ground state (37 atoms, 18 k-points, further k-points of its own for the field's response): 1.9 min on 16 vCPUs (Intel Xeon).", "r²SCAN single point with band energies, 2 runs (37 atoms, 18 k-points, bands at 189 k-points): 61 to 62 s each on 16 vCPUs (Intel Xeon).", "Together these used 63 vCPU-minutes."]}}